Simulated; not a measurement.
{"formula": "CuCr5Se8", "space_group": "F-43m", "property": "phonon spectrum", "method": {"name": "harmonic phonons by finite displacements in r²SCAN", "program": "The DFT code for the forces and phonopy 4.13 for the interpolation, with our own scripts for the force constants and sums", "known_error": "In our tests on crystals that r²SCAN makes magnetic metals, the highest optical frequency at Γ, without any longitudinal shift, was typically 4% from the measured one and at worst 19% (12 crystals), but it gave a stable ferromagnet (hcp Co) a large imaginary mode in two programs."}, "notes": ["The force constants are from frozen waves at 3 distinct wavevectors, on a superlattice that is at least 14 Å across.", "The electrons are smeared by 0.15 eV, which weakens any anomaly that comes from the Fermi surface.", "The sums over the modes are given whether or not the crystal survives to each temperature, and leave out anharmonicity, thermal expansion, the electrons' part and the spins' part.", "The k-points can move a metal's low modes far: in our tests a denser mesh raised one by half in one metal, and made a large imaginary one real in another.", "An instability that the Fermi surface causes between the calculated wavevectors could be missed, as could a weak one to a uniform strain.", "The Debye temperature is that of a Debye spectrum with the same mean frequency, and can lie far from the usual one, which rests on the sound waves.", "The dispersion's lines are in the reciprocal axes of the conventional cell, and run from Γ up to the wave that doubles the primitive cell. A point with * is interpolated, which is least sure for the lowest branches, and can make a real mode imaginary.", "The remaining notes are on the crystal's structure and ground state.", "Without a U, r²SCAN can turn an insulating sulfide or selenide with moments into a metal, as r²SCAN did GaV₄S₈ in our tests, though most such metals had no gap in HSE06 either.", "r²SCAN can give a metal moments that are too large, or that the real one lacks, and can choose the wrong order.", "r²SCAN's large moments on Cr made several metals' volumes over 5% too large in our tests."], "caution": "The crystal's structure or ground state is in some doubt; see the notes after the results.", "structure": {"cell": {"a": 10.489}, "sites": [["Cu", "4a", 0, 0, 0], ["Cr", "4c", 0.25, 0.25, 0.25], ["Cr", "16e", 0.6275, 0.6275, 0.6275], ["Se", "16e", 0.3842, 0.3842, 0.3842], ["Se", "16e", 0.8676, 0.8676, 0.8676]], "relaxed_in": "r²SCAN", "starting_structure": "a calculated one, made by putting other elements into a structure from the Materials Project or the Crystallography Open Database and relaxing it with the learned potential PET-OMat"}, "values": {"has_imaginary_modes": false, "highest_frequency_cm-1": 274, "optical_frequencies_at_gamma_cm-1": [96, 96, 96, 97, 97, 97, 110, 110, 110, 120, 120, 138, 138, 138, 144, 144, 166, 166, 166, 189, 189, 189, 198, 215, 219, 219, 227, 227, 227, 238, 238, 238, 252, 252, 252, 270, 270, 270, 271], "frequencies_at_zone_boundary_cm-1": {"L": [38, 38, 73, 73, 88, 96, 96, 105, 109, 118, 118, 120, 131, 132, 132, 140, 140, 146, 150, 150, 158, 158, 175, 186, 187, 187, 210, 221, 225, 225, 233, 233, 237, 237, 251, 251, 252, 258, 258, 260, 267, 274], "X": [61, 61, 69, 69, 91, 95, 101, 101, 104, 115, 118, 119, 119, 134, 144, 144, 145, 145, 145, 146, 159, 159, 176, 177, 186, 186, 212, 224, 224, 229, 229, 236, 245, 245, 251, 253, 253, 258, 258, 260, 261, 262]}, "dispersion_cm-1": {"(ζ, 0, 0)": {"ζ = 0": [0, 0, 0, 96, 96, 96, 97, 97, 97, 110, 110, 110, 120, 120, 138, 138, 138, 144, 144, 166, 166, 166, 189, 189, 189, 198, 215, 219, 219, 227, 227, 227, 238, 238, 238, 252, 252, 252, 270, 270, 270, 271], "ζ = 1/2*": [35, 35, 64, 86, 86, 96, 98, 98, 98, 109, 116, 116, 117, 133, 141, 142, 142, 146, 148, 153, 162, 162, 182, 187, 187, 189, 211, 221, 225, 226, 228, 228, 240, 240, 244, 252, 252, 257, 264, 266, 266, 270], "ζ = 1": [61, 61, 69, 69, 91, 95, 101, 101, 104, 115, 118, 119, 119, 134, 144, 144, 145, 145, 145, 146, 159, 159, 176, 177, 186, 186, 212, 224, 224, 229, 229, 236, 245, 245, 251, 253, 253, 258, 258, 260, 261, 262]}, "(ζ, ζ, 0)": {"ζ = 0": [0, 0, 0, 96, 96, 96, 97, 97, 97, 110, 110, 110, 120, 120, 138, 138, 138, 144, 144, 166, 166, 166, 189, 189, 189, 198, 215, 219, 219, 227, 227, 227, 238, 238, 238, 252, 252, 252, 270, 270, 270, 271], "ζ = 1/2*": [40, 51, 74, 74, 90, 92, 98, 98, 106, 108, 110, 124, 131, 134, 140, 141, 143, 146, 149, 150, 156, 158, 180, 184, 187, 187, 210, 222, 224, 224, 232, 233, 238, 242, 250, 252, 252, 257, 259, 263, 266, 271], "ζ = 1": [61, 61, 69, 69, 91, 95, 101, 101, 104, 115, 118, 119, 119, 134, 144, 144, 145, 145, 145, 146, 159, 159, 176, 177, 186, 186, 212, 224, 224, 229, 229, 236, 245, 245, 251, 253, 253, 258, 258, 260, 261, 262]}, "(ζ, ζ, ζ)": {"ζ = 0": [0, 0, 0, 96, 96, 96, 97, 97, 97, 110, 110, 110, 120, 120, 138, 138, 138, 144, 144, 166, 166, 166, 189, 189, 189, 198, 215, 219, 219, 227, 227, 227, 238, 238, 238, 252, 252, 252, 270, 270, 270, 271], "ζ = 1/4*": [24, 24, 63, 86, 86, 92, 97, 97, 103, 112, 112, 114, 126, 126, 140, 140, 143, 147, 147, 155, 162, 162, 183, 188, 188, 192, 211, 222, 222, 224, 229, 229, 238, 238, 245, 252, 252, 256, 264, 264, 268, 274], "ζ = 1/2": [38, 38, 73, 73, 88, 96, 96, 105, 109, 118, 118, 120, 131, 132, 132, 140, 140, 146, 150, 150, 158, 158, 175, 186, 187, 187, 210, 221, 225, 225, 233, 233, 237, 237, 251, 251, 252, 258, 258, 260, 267, 274]}}, "density_of_states": {"bin_width_cm-1": 20, "percent_of_modes": [0, 1, 3, 5, 9, 9, 8, 16, 3, 7, 2, 14, 14, 8]}, "mean_frequency_cm-1": 170, "mean_frequency_by_element_cm-1": {"Cu": 130, "Cr": 208, "Se": 152}, "debye_temperature_of_the_mean_frequency_K": 326, "widest_gap_cm-1": 12, "branch_groups": [{"branches": 22, "range_cm-1": [0, 166], "kinetic_energy_percent": {"Se": 73, "Cr": 17}}, {"branches": 4, "range_cm-1": [175, 198], "kinetic_energy_percent": {"Se": 72, "Cu": 16, "Cr": 12}}, {"branches": 16, "range_cm-1": [210, 274], "kinetic_energy_percent": {"Cr": 68, "Se": 31}}], "zero_point_energy_meV_per_atom": 31.6, "vibrational_free_energy_meV_per_atom": {"50 K": 31, "100 K": 28, "200 K": 9, "298 K": -20, "600 K": -153, "1000 K": -388}, "vibrational_entropy_J_per_K_mol_atoms": {"50 K": 3.2, "100 K": 10.8, "200 K": 24.0, "298 K": 33.1, "600 K": 49.9, "1000 K": 62.6}, "isochoric_heat_capacity_J_per_K_mol_atoms": {"50 K": 6.7, "100 K": 15.5, "200 K": 21.8, "298 K": 23.4, "600 K": 24.6, "1000 K": 24.8}, "isochoric_specific_heat_at_298_K_J_per_g_K": 0.343, "mean_on_site_force_constant_N_per_m": {"Cu": 71, "Cr": 145, "Se": 123}, "rms_displacement_along_one_axis_at_298_K_Å": {"Cu": 0.108, "Cr": 0.093, "Se": 0.095}, "rms_displacement_along_one_axis_at_0_K_Å": {"Cu": 0.048, "Cr": 0.044, "Se": 0.042}}, "ground_state": {"method": "r²SCAN", "program": "dft", "energy_above_hull_meV_per_atom": 17, "magnetic_order": "ferromagnetic"}, "notes_on_the_results": {"notes": ["The zone's boundary is listed only where a wave doubles the cell. The softest mode there has 73% of its kinetic energy on Se and 23% on Cr, and moves the atoms mostly across the wavevector. Se moves furthest.", "The forces are those of its calculated ferromagnetic order at 0 K.", "The remaining notes are on the crystal's structure and ground state.", "The Cr ions lie on a symmetry axis and, by a rough count from the net moment, may have their d level partly filled, and no run started from a Jahn–Teller distortion that alternates from ion to ion. So r²SCAN could have missed a gap that needs such a distortion, or an order of the orbitals or charges."]}, "run_times": {"this_property": ["r²SCAN single point (14 atoms, 128 k-points, spin-polarised): 51 s on 4 vCPUs (AMD EPYC).", "r²SCAN single point, 24 runs (spin-polarised): from 50 s (14 atoms, 128 k-points) to 2.5 min (28 atoms, 64 k-points) on 16 vCPUs (AMD EPYC), summing to 43 min.", "phonopy, phonon spectrum and thermal properties from given force constants (14 atoms): 2 s on 4 vCPUs (AMD EPYC).", "phonopy, phonon density of states from given force constants (14 atoms): 2 s on 4 vCPUs (AMD EPYC).", "phonopy, phonon dispersion from given force constants (14 atoms): 2 s on 4 vCPUs (AMD EPYC).", "Together these used 12 vCPU-hours."]}}